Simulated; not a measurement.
{"formula": "TaCoRh", "space_group": "P6_3/mmc", "property": "altermagnetism and spin splitting", "method": {"name": "r²SCAN", "program": "dft", "known_error": "Its classing of a given order agreed with a second analysis for all 137 antiferromagnets in our tests, so it is as sure as the calculated order and structure."}, "notes": ["In the calculated order, spins are opposed in all of the Co–Co pairs at 3.61 Å and in none at 4.24 Å. The real crystal's pattern can be another.", "The values leave out spin–orbit coupling.", "The remaining notes are on the crystal's structure and ground state.", "r²SCAN puts the magnetic metals Cr, Fe and Co too low in energy beside many of their compounds, so one that has been made can seem unstable, most of all where that element is among its competing phases.", "r²SCAN can give a metal moments that are too large, or that the real one lacks, and can choose the wrong order."], "values": {"is_altermagnet": false, "largest_spin_moment_within_a_sphere_μB": 0.92}, "structure": {"cell": {"a": 4.243, "c": 5.296}, "sites": [["Ta", "2c", "1/3", "2/3", 0.25], ["Co", "2d", "1/3", "2/3", 0.75], ["Rh", "2a", 0, 0, 0]], "relaxed_in": "r²SCAN", "starting_structure": "a calculated one from the Alexandria database"}, "ground_state": {"method": "r²SCAN", "program": "dft", "energy_above_hull_meV_per_atom": 50, "magnetic_order": "antiferromagnetic"}, "notes_on_the_results": {"notes": ["It isn't an altermagnet, since an inversion takes one spin's atoms to the other's, which makes the two spins' bands the same at every k-point. None of the orders that were searched is one."]}}